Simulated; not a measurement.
{"formula": "Rb2RuBr4F2", "space_group": "C2/m", "property": "relaxed structure and formation energy", "method": {"name": "r²SCAN+rVV10", "program": "dft"}, "notes": ["The hull is built from a list of measured and predicted phases of these elements, in the same method. Most of those were relaxed by a learned potential and then loosely by DFT, which in a few left the potential's cell as it was.", "In our tests the cohesive energies of 22 transition metals missed by 0.4 eV per atom on average, and a compound carries its elements' errors in proportion.", "The formation energy is relative to bcc Rb, hcp Ru, solid Br₂ and F₂ molecules.", "Our list of phases has no other structure of this formula, so none was compared.", "Its gap is called direct or indirect in the zone of the magnetic cell, which is twice as large as the crystal's primitive cell and folds its bands.", "Without a U, the gap in r²SCAN+rVV10 of a compound with moments on an open d shell can be several times too narrow.", "The calculation leaves out spin–orbit coupling, which is strong on Ru, and can change or remove the moments, and with them the order and any gap.", "r²SCAN+rVV10 can choose the wrong magnetic order, or give one to a crystal that really has none."], "values": {"formation_energy_eV_per_atom": -1.638, "energy_above_hull_meV_per_atom": 20, "cohesive_energy_eV_per_atom": 3.42, "band_gap_eV": 0.87, "gap_is_direct": true, "least_direct_gap_eV": 0.87, "density_g_per_cm3": 4.2, "volume_Å3_per_atom": 27.66, "magnetic_order": "antiferromagnetic", "kind_of_order_is_decided_in_this_method": true, "net_moment_μB_per_formula_unit": 0.0, "dimensions_of_bonding": 3, "is_polar": false, "nearest_neighbours_Å": {"Ru–F": 1.89, "Ru–Br": 2.51, "Rb–F": 2.91}, "neighbours": {"Rb": "1 F at 2.91 Å and 8 Br (2 at 3.49 and 6 at 3.52 Å)", "Ru": "2 F at 1.89 Å (180° apart) and 4 Br at 2.51 Å [RuF₂Br₄ octahedron]", "Br": "1 Ru at 2.51 Å and 4 Rb (1 at 3.49 and 3 at 3.52 Å)", "F": "1 Ru at 1.89 Å and 1 Rb at 2.91 Å"}, "lowest_mixture_of_other_formulas": [{"formula": "Rb2RuBr6", "space_group": "I4/mmm", "share_of_atoms": 0.667, "formation_energy_eV_per_atom": -1.167, "structure_is_from": "Alexandria"}, {"formula": "Rb2RuF6", "space_group": "P-3m1", "share_of_atoms": 0.333, "formation_energy_eV_per_atom": -2.638, "structure_is_from": "OQMD"}], "energy_above_that_mixture_meV_per_atom": 20}, "structure": {"cell": {"a": 11.826, "b": 7.335, "c": 7.286, "beta": 128.03}, "sites": [["Rb", "4i", 0.2506, 0, 0.6971], ["Ru", "2a", 0, 0, 0], ["Br", "8j", 0.034, 0.2411, 0.794], ["F", "4i", 0.1991, 0, 0.2515]], "relaxed_in": "r²SCAN+rVV10", "before_relaxation": {"source": "a calculated one from the Alexandria database", "space_group": "C2/m", "cell": {"a": 11.91, "b": 7.672, "c": 7.087, "beta": 123.3}, "sites": [["Rb", "4i", 0.2602, 0, 0.7031], ["Ru", "2a", 0, 0, 0], ["Br", "8j", 0.0394, 0.2351, 0.7948], ["F", "4i", 0.188, 0, 0.2407]]}}, "notes_on_the_results": {"notes": ["DFT reaches this structure both by itself and after a learned potential has taken the relaxation's first steps. No distortion of lower symmetry was looked for, except any that an order of spins or orbitals brings, so the crystal may be unstable against one."], "on_the_method": {"known_error": "On compounds with a large volume per atom in our tests, it missed measured formation enthalpies by 0.06 eV per atom and volumes by 1.7% on average. Its competing phases and elements may have used any of our builds. Put on one zero, their energies agreed within 0.13 meV per atom in nine of ten, but about one magnetic run in fifty ended in another state."}}, "run_times": {"relaxation_and_ground_state": ["The learned potential PET-MAD, first guess at the structure, which DFT may not use (9 atoms): 10 s on 4 vCPUs (AMD EPYC).", "r²SCAN+rVV10 single point, 9 runs (9 atoms): from 12 s (60 k-points, light settings) to 22 s (4×4×4 k-mesh, spin-polarised, light settings) on 4 vCPUs (Intel Xeon), summing to 2.8 min.", "r²SCAN+rVV10 single point, 12 runs (spin-polarised): from 4 s (18 atoms, 32 k-points, light settings) to 22 s (9 atoms, 192 k-points) on 16 vCPUs, summing to 2.4 min.", "r²SCAN+rVV10 relaxation, 5 runs (spin-polarised): from 8 s (9 atoms, 4×4×4 k-mesh, 5 steps) to 17 s (18 atoms, 36 k-points, 6 steps) on 16 vCPUs (Intel Xeon), summing to 59 s.", "r²SCAN+rVV10 single point with band energies, 2 runs (18 atoms, 72 k-points, spin-polarised): 14 s (bands at 50 k-points) and 37 s (bands at 99 k-points) on 16 vCPUs.", "Together these used 80 vCPU-minutes."]}}